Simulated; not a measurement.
{"material": "amorphous Zr₃₉Hf₃₅Al₂₆ oxide", "family": "amorphous high-κ oxides", "design": {"base": "Hf", "second": "Al", "second_percent": 26, "third": "Zr", "third_percent": 39, "fourth": null, "fourth_percent": 0, "nitrogen": 0}, "nominal_atomic_percent": {"Al": 9.06, "Hf": 12.2, "O": 65.16, "Zr": 13.59}, "method": "The learned potential PET-MAD-S 1.6 cooled 6 melts of about 100 atoms (starting temperature 3900 to 4500 K) at 85 to 98 K/ps, with its pressure corrected to DFT's, to 45% of their starting temperature, and then to 300 K in a few ps. r²SCAN+rVV10 then relaxed each glass's atoms and volume at 0 K. Springs kept the hot anions from pairing. So fast a quench leaves more disorder than a real glass has, and the composition may really crystallise or unmix. VASP then calculated the cells in r²SCAN+rVV10 at one k-point, without spin. A cell counts as relaxed if no force is over 0.15 eV/Å. A learned potential proposes how the ions follow a strain or a field, and directions in which it slides are pinned. That can leave one cell's modulus a fifth too high. The moduli are Voigt's averages, an upper bound. Neighbours are counted within 1.32 times the cation's usual distance to its three nearest anions, and their means are over the cations. The mean bond length averages each kind of bond's median. The formation energy is from the elements' crystals and molecules, whose runs had their own cutoff and k-meshes, with no correction. The electrons' responses are plain r²SCAN's. The spectrum is of independent electrons on a finer mesh, with the empty bands raised by HSE06's shift. Tauc's line is fitted where α is 30,000 to 200,000 per cm, and no gap is given where it ends well below the cells' lowest transitions. The index is at 633 nm, from ε∞ in a finite field, with that spectrum's dispersion.", "check_against_measurements": {"summary": "Against measurements on dense films and bulk glasses of oxides and oxynitrides, this method's mean error, and its root-mean-square error in a change, were: density 1% low and 5% (45 cases); Young's modulus 18% low and 21% (29 cases); index 1% high and 3% (34 cases); dielectric constant κ 3% low and 37% (76 cases); Tauc gap 13% low and 23% (31 cases, and 1 with no value). Over amorphous materials of all sorts, they were 1% high and 2% for 50 bond lengths, and 1% high and 13% for 53 coordination numbers. No formation energy or thermal conductivity was compared.", "properties": {"density": {"bar": "met", "least_change_taken_as_resolved": "12%"}, "Young's modulus": {"bar": "missed, with an error in a change of 21% (23% among films), against a bar of 11% and 64% for predicting no change", "least_change_taken_as_resolved": "26%"}, "refractive index": {"bar": "missed, with an error in a change of 4.1% among films, against a bar of 3.5% and 19% for predicting no change", "least_change_taken_as_resolved": "7%"}, "dielectric constant κ": {"bar": "missed, with an error in a change of 37% (45% among films), against a bar of 15% and 90% for predicting no change", "least_change_taken_as_resolved": "57%"}, "Tauc gap": {"bar": "missed, with an error in a change of 23%, against a bar of 9% and 39% for predicting no change", "least_change_taken_as_resolved": "26%"}, "mean bond length": {"bar": "missed, with an error in a change of 2.7% among films, against a bar of 2% and 22% for predicting no change", "least_change_taken_as_resolved": "4%"}, "mean coordination number": {"bar": "missed, with an error in a change of 13% (15% among films), against a bar of 10% and 69% for predicting no change", "least_change_taken_as_resolved": "17%"}}}, "known_limit": "In the comparison with measurements, five of nine films with much La or Zr had a calculated κ of 1.6 to 1.8 times the measured one, though two of LaLuO₃ had a third too little. So a rise in κ that comes from adding either may not be real.", "density_g_per_cm3": {"mean": 6.555, "standard_error": 0.043, "cells": 6}, "youngs_modulus_gpa": {"mean": 147.267, "standard_error": 3.168, "cells": 6}, "refractive_index": {"mean": 2.048, "standard_error": 0.006, "cells": 4}, "static_dielectric_constant": {"mean": 18.446, "standard_error": 0.569, "cells": 4}, "tauc_gap_ev": {"mean": 5.296, "standard_error": 0.067, "cells": 4}, "mean_coordination": {"mean": 6.043, "standard_error": 0.059, "cells": 6}, "mean_bond_length_angstrom": {"mean": 2.058, "standard_error": 0.005, "cells": 6}, "formation_energy_ev_per_atom": {"mean": -3.576, "standard_error": 0.009, "cells": 6}, "reuss_lower_bound_on_youngs_modulus_gpa": 135.658, "neighbours": {"Al": {"O": {"number": 4.833, "median_distance_angstrom": 1.825}}, "Hf": {"O": {"number": 6.397, "median_distance_angstrom": 2.109}}, "O": {"Al": {"number": 0.668, "median_distance_angstrom": 1.825}, "Hf": {"number": 1.194, "median_distance_angstrom": 2.109}, "Zr": {"number": 1.368, "median_distance_angstrom": 2.126}}, "Zr": {"O": {"number": 6.524, "median_distance_angstrom": 2.126}}}, "spectrum": {"note": "Near and below the gap it includes the defect states that so fast a quench leaves.", "photon_energy_ev": [4.3, 4.8, 5.3, 5.8, 6.3, 6.8, 7.3, 7.8, 8.3], "epsilon_2": [0.0, 0.001, 0.052, 0.345, 1.22, 2.528, 3.755, 4.54, 4.835]}, "notes_on_the_results": {"remarks": ["HSE06's highest filled and lowest empty levels at Γ, which may be a defect's, lie 4.93, 5.51, 4.95, 5.04 eV apart in the cells. It puts the six levels on each side of the gap 1.15 eV further apart, on average, than r²SCAN does.", "Tauc's line is fitted to the cells' mean r²SCAN spectrum of independent electrons, raised by that much, where α is 30,000 to 200,000 cm⁻¹. α first reaches 10,000 cm⁻¹ at 5.45 eV and 100,000 cm⁻¹ at 6.15 eV.", "The cells' own indices are 2.038, 2.060, 2.038, 2.055, and those cells' mean density is 6.515 g/cm³."]}, "run_times": ["melt and quench on the learned potential PET-MAD-S 1.6 (with VASP's single points, to correct its pressure), 6 runs (98 to 103 atoms): 6,511 to 8,681 s each on 4 vCPUs (AMD EPYC).", "r²SCAN+rVV10 relaxation in VASP, 6 runs (98 to 103 atoms): 262 to 781 s each on 16 vCPUs (AMD EPYC, Intel Xeon).", "r²SCAN response to a field in VASP, 4 runs (98 to 103 atoms): 1,046 to 3,095 s each on 16 vCPUs (AMD EPYC, Intel Xeon).", "r²SCAN+rVV10 force constants in VASP, 4 runs (98 to 103 atoms): 415 to 640 s each on 16 vCPUs (AMD EPYC, Intel Xeon).", "r²SCAN+rVV10 elastic constants in VASP, 6 runs (98 to 103 atoms): 731 to 1,365 s each on 16 vCPUs (AMD EPYC).", "HSE06 levels in VASP, 4 runs (98 to 103 atoms): 178 to 349 s each on 16 vCPUs (AMD EPYC, Intel Xeon).", "r²SCAN optical spectrum in VASP, 4 runs (98 to 103 atoms): 566 to 1,332 s each on 16 vCPUs (AMD EPYC, Intel Xeon)."]}